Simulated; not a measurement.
{"formula": "Ca4Ag2In", "space_group": "P6_3/mmc", "property": "plasma frequency and Fermi velocity", "method": {"name": "r²SCAN", "program": "The DFT code and BoltzTraP2 26.3.1", "known_error": "In our tests on 28 metals, its plasma frequencies missed the measured ones by 13% in the median and were mostly too high, most of all in the magnets Fe and FeSn, at 1.7 and 2.6 times the measured."}, "notes": ["BoltzTraP2 interpolated the bands from 2025 irreducible k-points. The sums over the Fermi surface are at 300 K, without spin–orbit coupling. The plasma frequency is Drude's, unscreened. All electrons are taken to have one mean free path λ, which isn't calculated. Correlations that make electrons heavier are left out."], "structure": {"cell": {"a": 5.4, "c": 15.745}, "sites": [["Ca", "2a", 0, 0, 0], ["Ca", "2c", "1/3", "2/3", 0.25], ["Ca", "4f", "1/3", "2/3", 0.635], ["Ag", "4f", "1/3", "2/3", 0.0533], ["In", "2b", 0, 0, 0.25]], "relaxed_in": "r²SCAN", "starting_structure": "a calculated one from the Alexandria database"}, "values": {"plasma_frequency_eV": 2.75, "rms_fermi_velocity_1e5_m_per_s": 3.28, "resistivity_times_mean_free_path_1e-16_ohm_m2": 24.9, "lowest_plasma_frequency_eV": 2.69, "highest_plasma_frequency_eV": 2.86, "resistivity_times_mean_free_path_along_best_axis_1e-16_ohm_m2": 24.6, "resistivity_times_mean_free_path_along_worst_axis_1e-16_ohm_m2": 25.4}, "ground_state": {"method": "r²SCAN", "program": "dft", "energy_above_hull_meV_per_atom": 62, "magnetic_order": "none"}, "notes_on_the_results": {"notes": ["The plasma frequency is 2.69 eV in the ab plane and 2.86 along c, with a root mean square of 2.75. On their own k-mesh, these sums have 0.77 states per eV and atom at the Fermi level.", "The resistivity times λ is 24.6 × 10⁻¹⁶ Ω m² in the ab plane and 25.4 along c, with a harmonic mean of 24.9."]}, "run_times": {"this_property": ["r²SCAN single point with band energies, 12 runs (14 atoms, 192 k-points): from 6 s (bands at 24 k-points) to 1.8 min (bands at 798 k-points) on 16 vCPUs, summing to 7.5 min.", "BoltzTraP2, band interpolation and Boltzmann transport, 6 runs (14 atoms, 8 bands): from 2 s (24 irreducible k-points) to 36 s (2,025 irreducible k-points) on 4 vCPUs (Intel Xeon), summing to 54 s.", "Together these used 2.1 vCPU-hours."]}}